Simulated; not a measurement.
{"series": "β-Hydride elimination from vinyl in MMe3(vinyl), in the gas", "what_changes": "the central atom, M", "about": "These values are gathered from the members' own records, and the series may have further members that aren't given here. A pair of members is compared in the methods that have both. The methods disagree on it if two put it in opposite orders, each by more than any stated margin, and it's otherwise too close to tell if one is within that margin. Signs are counted likewise. A percentage is null where the mean size is within the margin. Agreement between methods doesn't show that they're right.", "quantities": [{"quantity": "the reaction's enthalpy at 298 K, in kJ/mol", "methods_and_checks": ["Single points, in Gaussian bases, on PBE0-D3(BJ) structures, with shared vibrational and spin–orbit terms. CCSD(T) is in a triple-zeta basis, with MP2's correction to quadruple zeta. A member may never have been made. The check that follows covers only the members that are marked as within it. On 16 measured enthalpies of reductive elimination (of H2, CH4, SiH4 or a halogen, mostly from groups 13 and 14), ωB97M-V is off by a mean of 11 kJ/mol (3.7%), and passes the marks that were set beforehand."], "members": [{"member": "SiMe3(vinyl)", "ωB97M-V": 181.7, "PBE0-D3(BJ)": 200.8, "r²SCAN-D4": 191.9, "ωB97M(2)": 176.7, "CCSD(T)": 175.0}, {"member": "GeMe3(vinyl)", "ωB97M-V": 166.7, "PBE0-D3(BJ)": 185.6, "r²SCAN-D4": 176.1, "ωB97M(2)": 163.7, "CCSD(T)": 163.1}, {"member": "SnMe3(vinyl)", "ωB97M-V": 158.0, "PBE0-D3(BJ)": 176.5, "r²SCAN-D4": 167.2, "ωB97M(2)": 155.4, "CCSD(T)": 155.4}], "agreement": {"margin": 4.0, "all methods": {"on_each_member's_sign": {"agree": 3, "disagree": 0}, "on_each_pair's_order": {"agree": 3, "disagree": 0}}, "PBE0-D3(BJ) against ωB97M-V": {"on_each_member's_sign": {"agree": 3, "disagree": 0}, "on_each_pair's_order": {"agree": 3, "disagree": 0}, "mean_difference": 18.8, "mean_absolute_difference_as_percent_of_the_mean_size": 11.2, "mean_absolute_difference_in_changes_between_members_as_percent_of_their_mean_size": 2.5}, "r²SCAN-D4 against ωB97M-V": {"on_each_member's_sign": {"agree": 3, "disagree": 0}, "on_each_pair's_order": {"agree": 3, "disagree": 0}, "mean_difference": 9.6, "mean_absolute_difference_as_percent_of_the_mean_size": 5.7, "mean_absolute_difference_in_changes_between_members_as_percent_of_their_mean_size": 4.2}, "ωB97M(2) against ωB97M-V": {"on_each_member's_sign": {"agree": 3, "disagree": 0}, "on_each_pair's_order": {"agree": 3, "disagree": 0}, "mean_difference": -3.53, "mean_absolute_difference_as_percent_of_the_mean_size": 2.1, "mean_absolute_difference_in_changes_between_members_as_percent_of_their_mean_size": 10.1}, "CCSD(T) against ωB97M-V": {"on_each_member's_sign": {"agree": 3, "disagree": 0}, "on_each_pair's_order": {"agree": 3, "disagree": 0}, "mean_difference": -4.3, "mean_absolute_difference_as_percent_of_the_mean_size": 2.5, "mean_absolute_difference_in_changes_between_members_as_percent_of_their_mean_size": 17.3}}}, {"quantity": "the saddle point's enthalpy over the separate reactants at 298 K, in kJ/mol", "methods_and_checks": ["Single points, in Gaussian bases, on PBE0-D3(BJ) structures, with shared vibrational and spin–orbit terms. CCSD(T) is in a triple-zeta basis, with MP2's correction to quadruple zeta. A member may never have been made. The check that follows covers only the members that are marked as within it. A check on 9 measured activation energies (of β-hydride elimination from alkyls of B, Al and Ga, and of the decay of SiH4, Si2H6 and GeH4) missed its marks, as only 5 gave a saddle in PBE0. With ωB97M-V added for such saddles, 9 of the same cases give one, and ωB97M-V is off by a mean of 10 kJ/mol (6.3%), and most on Si2H6, whose saddle lies under its products. Its changes between like molecules are 83% off, and too few are clear for a verdict."], "members": [{"member": "SiMe3(vinyl)", "ωB97M-V": 367.6, "PBE0-D3(BJ)": 360.7, "r²SCAN-D4": 347.0, "ωB97M(2)": 372.0, "CCSD(T)": 370.4}, {"member": "GeMe3(vinyl)", "ωB97M-V": 354.4, "PBE0-D3(BJ)": 345.1, "r²SCAN-D4": 333.4, "ωB97M(2)": 361.9, "CCSD(T)": 363.4}, {"member": "SnMe3(vinyl)", "ωB97M-V": 330.9, "PBE0-D3(BJ)": 317.8, "r²SCAN-D4": 303.3, "ωB97M(2)": 335.9, "CCSD(T)": 333.4}], "agreement": {"margin": 4.0, "all methods": {"on_each_member's_sign": {"agree": 3, "disagree": 0}, "on_each_pair's_order": {"agree": 3, "disagree": 0}}, "PBE0-D3(BJ) against ωB97M-V": {"on_each_member's_sign": {"agree": 3, "disagree": 0}, "on_each_pair's_order": {"agree": 3, "disagree": 0}, "mean_difference": -9.77, "mean_absolute_difference_as_percent_of_the_mean_size": 2.8, "mean_absolute_difference_in_changes_between_members_as_percent_of_their_mean_size": 16.9}, "r²SCAN-D4 against ωB97M-V": {"on_each_member's_sign": {"agree": 3, "disagree": 0}, "on_each_pair's_order": {"agree": 3, "disagree": 0}, "mean_difference": -23.1, "mean_absolute_difference_as_percent_of_the_mean_size": 6.6, "mean_absolute_difference_in_changes_between_members_as_percent_of_their_mean_size": 19.1}, "ωB97M(2) against ωB97M-V": {"on_each_member's_sign": {"agree": 3, "disagree": 0}, "on_each_pair's_order": {"agree": 3, "disagree": 0}, "mean_difference": 5.63, "mean_absolute_difference_as_percent_of_the_mean_size": 1.6, "mean_absolute_difference_in_changes_between_members_as_percent_of_their_mean_size": 8.4}, "CCSD(T) against ωB97M-V": {"on_each_member's_sign": {"agree": 3, "disagree": 0}, "on_each_pair's_order": {"agree": 3, "disagree": 0}, "mean_difference": 4.77, "mean_absolute_difference_as_percent_of_the_mean_size": 1.4, "mean_absolute_difference_in_changes_between_members_as_percent_of_their_mean_size": 17.7}}}]}